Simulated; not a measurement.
{"formula": "Ba6MgAg5", "space_group": "Cmmm", "property": "orbital make-up of the electronic states", "method": {"name": "r²SCAN, with Löwdin's projections of the states", "program": "our DFT code", "known_error": "In our tests on 61 crystals, our DFT code and VASP agreed within 0.05 eV on a centre and 1 point on a share nine times in ten, but another choice of orbitals often changes a share by 10 to 60% of itself, and typically moves a centre by 0.1 eV, or by 0.3 for an early metal's d and 0.7 for a metal's p."}, "notes": ["Our DFT code projects the states on free atoms' orbitals, made orthogonal by Löwdin's method, and our own script averages over energy, so counts and shares are approximate.", "A shell's centre is the mean energy of the middle 80% of its filled states, over all its element's atoms, and its marks are the means around their 10% and 90% points. Its count includes its share of the bonds, so a formally empty shell has one too.", "Energies are from the Fermi level, and states are counted down to −12 eV, or −17 for Ba 5p. A shell may have gaps between its marks, so its centre is a mean and needn't be a level. Weight in a distant band can pull a mark far out, and the centre too.", "Densities of states are of both spins, and are converged to about 5%, except beside narrow peaks and in dips. Those at the Fermi level are averaged over about 0.1 eV, so beside a steep edge they take in its tail.", "The rest of the states lies in shells that aren't named, such as most elements' outer s, or in no orbital, as between the atoms. Most metals' empty p shells aren't projected on, so their neighbours' counts and shares take in part of that weight.", "The empty d shell of Ba is projected on for the shares, and not for the counts.", "The d shell of Ba is wide enough to take in part of the neighbours' states, so its weight at the Fermi level can be too high.", "These states are calculated without spin–orbit coupling, which would split Ba 5p."], "structure": {"cell": {"a": 5.819, "b": 17.557, "c": 8.254}, "sites": [["Ba", "4k", 0, 0, 0.2631], ["Ba", "8n", 0, 0.3285, 0.2511], ["Mg", "2b", 0.5, 0, 0], ["Ag", "2c", 0.5, 0, 0.5], ["Ag", "4i", 0, 0.1528, 0], ["Ag", "4j", 0, 0.1681, 0.5]], "relaxed_in": "r²SCAN", "starting_structure": "a calculated one from the Alexandria database"}, "values": {"filled_shells": {"Ba 5p": {"electrons_per_atom": 6.0, "centre_eV": -14.35, "lower_mark_eV": -14.6, "upper_mark_eV": -14.1}, "Ag 4d": {"electrons_per_atom": 9.9, "centre_eV": -4.78, "lower_mark_eV": -5.0, "upper_mark_eV": -4.6}}, "states_at_the_fermi_level_per_eV_per_atom": 1.03, "mean_states_per_eV_per_atom_in_ranges_from_the_fermi_level": {"−1.5 to 0 eV": 0.4, "−0.3 to 0 eV": 0.9, "0 to 0.3 eV": 0.96, "0 to 1.5 eV": 0.94}, "shares_at_the_fermi_level_percent": {"Ba 5d": 66, "Ag 4d": 2, "the rest": 32}, "states_at_the_fermi_level_per_eV_per_atom_of_its_element": {"Ba 5d": 1.36, "Ag 4d": 0.041}}, "ground_state": {"method": "r²SCAN", "program": "our DFT code", "energy_above_hull_meV_per_atom": 55, "magnetic_order": "none"}, "notes_on_the_results": {"notes": ["Within 1.5 eV of the Fermi level the density of states, per eV and atom and averaged over about 0.1 eV, is highest (1.44) at +1.25 eV. It stays above half of that from +0.83 to +1.48 eV. Within 1.5 eV of the Fermi level it is lowest (0.061) at the lower end of that range."]}, "run_times": {"this_property": ["Our DFT code, r²SCAN single point with density of states, 2 runs (12 atoms, 245 k-points, 1,152-point k-mesh for the density of states): 56 to 62 s each on 16 vCPUs (AMD EPYC).", "Of these, the runs added for the analysis of the shells (methods run: r²SCAN) used 15 vCPU-minutes.", "Of these, the runs added for the analysis of the Fermi level (methods run: r²SCAN) used 17 vCPU-minutes.", "A calculation may also rest on runs that weren't added for it."]}}